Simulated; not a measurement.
{"formula": "BaCa(BO3)F", "space_group": "Cm", "property": "dielectric response", "method": {"name": "r²SCAN perturbation theory, at 0 K", "program": "dft", "known_error": "In our tests against measurements, in r²SCAN, electronic permittivities of main-group and closed-shell compounds were typically 4% too high (65 crystals), and static ones under 20 were 4% off (85, mostly measured at room temperature)."}, "notes": ["The indices and the reflectance, at normal incidence, hold well below the gap and above the vibrations, and the polarisability is by Clausius and Mossotti's relation. A single permittivity is a mean over directions, and the single index and the reflectance follow from the mean electronic permittivity. The principal indices are listed lowest first, and the birefringence is their spread.", "Tensors have x along a and y in the plane of a and b, and a Born tensor is that of the atom at its site's listed position, with a row for each direction of the field. An element's sites are numbered in the structure's order.", "The listed frequencies are harmonic, at Γ and transverse, with each degenerate set given once. Stability away from Γ wasn't calculated.", "The static permittivity is for a cell that keeps its shape, so it leaves out any part from a piezoelectric strain.", "The remaining notes are on the crystal's structure and ground state.", "The gap in r²SCAN is typically 20 to 30% too narrow, by our tests."], "structure": {"cell": {"a": 8.765, "b": 15.895, "c": 4.416, "beta": 90.7}, "sites": [["Ba", "2a", 0, 0, 0], ["Ba", "4b", 0.0787, 0.3493, 0.9376], ["Ca", "2a", 0.3355, 0, 0.4915], ["Ca", "4b", 0.4087, 0.3056, 0.438], ["B", "2a", 0.7094, 0, 0.4642], ["B", "4b", 0.2192, 0.1629, 0.4529], ["O", "2a", 0.5911, 0, 0.6681], ["O", "4b", 0.1203, 0.0951, 0.4675], ["O", "4b", 0.1611, 0.244, 0.4469], ["O", "4b", 0.2696, 0.4252, 0.3634], ["O", "4b", 0.3756, 0.1508, 0.445], ["F", "2a", 0.3102, 0, 0.9904], ["F", "4b", 0.4001, 0.3069, 0.9365]], "relaxed_in": "r²SCAN", "starting_structure": "a calculated one from the Alexandria database"}, "values": {"static_permittivity": 13.0, "electronic_permittivity": 2.81, "ionic_permittivity": 10.2, "refractive_index": 1.68, "principal_refractive_indices": [1.645, 1.686, 1.694], "birefringence": 0.049, "reflectance_below_the_gap": 0.064, "electronic_polarisability_Å3_per_formula_unit": 9.2, "static_permittivity_tensor": [[11.4, 0, -2.1], [0, 14.8, 0], [-2.1, 0, 12.9]], "electronic_permittivity_tensor": [[2.84, 0, -0.02], [0, 2.87, 0], [-0.02, 0, 2.71]], "born_charges_e": [{"site": "Ba1", "mean": 2.65, "tensor": [[2.7, 0, -0.12], [0, 2.41, 0], [-0.15, 0, 2.85]]}, {"site": "Ba2", "mean": 2.66, "tensor": [[2.44, 0.09, 0.1], [0.1, 2.58, -0.09], [0.12, -0.12, 2.96]]}, {"site": "Ca1", "mean": 2.33, "tensor": [[2.32, 0, 0.16], [0, 2.46, 0], [0.11, 0, 2.2]]}, {"site": "Ca2", "mean": 2.36, "tensor": [[2.49, 0, 0.05], [-0.03, 2.42, -0.07], [0.04, -0.04, 2.16]]}, {"site": "B1", "mean": 1.89, "tensor": [[1.68, 0, -1.22], [0, 2.66, 0], [-1.26, 0, 1.32]]}, {"site": "B2", "mean": 1.94, "tensor": [[2.81, 0.02, -0.07], [0.03, 2.81, -0.08], [-0.05, -0.05, 0.21]]}, {"site": "O1", "mean": -1.89, "tensor": [[-2.04, 0, 0.55], [0, -1.89, 0], [0.61, 0, -1.75]]}, {"site": "O2", "mean": -1.86, "tensor": [[-2.07, -0.39, -0.05], [-0.42, -2.32, -0.01], [-0.03, 0.01, -1.2]]}, {"site": "O3", "mean": -1.88, "tensor": [[-1.95, 0.25, 0.01], [0.26, -2.49, 0.02], [0, 0.01, -1.2]]}, {"site": "O4", "mean": -1.9, "tensor": [[-1.7, 0.3, 0.24], [0.31, -2.44, -0.26], [0.23, -0.27, -1.57]]}, {"site": "O5", "mean": -1.87, "tensor": [[-2.57, 0.06, 0], [0.09, -1.77, 0.06], [0, 0.02, -1.25]]}, {"site": "F1", "mean": -1.28, "tensor": [[-1.29, 0, 0.02], [0, -0.93, 0], [0.07, 0, -1.63]]}, {"site": "F2", "mean": -1.3, "tensor": [[-1.13, 0.14, 0.01], [0.15, -1.15, -0.01], [0, -0.03, -1.61]]}], "infrared_active_frequencies_cm-1": [44, 64, 70, 74, 86, 98, 100, 105, 112, 118, 120, 124, 130, 138, 143, 150, 151, 154, 162, 174, 180, 182, 189, 191, 202, 208, 209, 243, 254, 262, 269, 271, 285, 289, 293, 295, 297, 317, 343, 434, 454, 455, 585, 595, 603, 611, 613, 633, 741, 741, 765, 900, 908, 944, 1222, 1224, 1254, 1260, 1280, 1293], "permittivity_that_each_adds": [0.54, 0.33, 0.35, 0.65, 1.09, 0.41, 0.72, 1.46, 0.28, 0.11, 0.25, 0.87, 0.08, 0.0, 0.3, 0.1, 0.09, 0.0, 0.0, 0.08, 0.01, 0.0, 0.0, 0.33, 0.02, 0.15, 0.0, 0.05, 0.01, 0.09, 0.01, 0.4, 0.1, 0.24, 0.06, 0.28, 0.0, 0.13, 0.15, 0.06, 0.0, 0.12, 0.0, 0.0, 0.01, 0.0, 0.01, 0.0, 0.0, 0.02, 0.01, 0.0, 0.0, 0.0, 0.12, 0.1, 0.02, 0.02, 0.02, 0.0], "other_optical_frequencies_cm-1": [], "highest_polar_longitudinal_frequency_cm-1": 1324}, "ground_state": {"method": "r²SCAN", "program": "dft", "energy_above_hull_meV_per_atom": 7, "magnetic_order": "none"}, "notes_on_the_results": {"notes": ["Of the 10.2 that the ions add to the mean permittivity, 1.46 comes from the vibration at 105 cm⁻¹ (kinetic energy 53% Ba, 22% O and 12% Ca), 1.09 from that at 86 cm⁻¹ (65% Ba and 24% F) and 0.87 from that at 124 cm⁻¹ (31% Ba, 28% O, 24% F and 11% Ca). The lowest vibration that adds 0.1 or more is at 44 cm⁻¹ (79% Ba and 18% F), and adds 0.54. The polar vibrations' mean frequency, weighted by what each adds and taken over inverse squares, is 96 cm⁻¹.", "The lowest optical vibration's kinetic energy is 79% Ba and 18% F, and the highest one's 72% B and 27% O."]}, "run_times": {"this_property": ["r²SCAN DFPT Γ-point phonons, permittivity and Born charges with their ground state (21 atoms, 32 k-points, further k-points of its own for the field's response): 55 s on 16 vCPUs (AMD EPYC)."]}}